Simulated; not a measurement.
{"formula": "CsOs2O6", "space_group": "Fd-3m", "property": "relaxed structure and ground state", "method": {"name": "r²SCAN", "program": "dft", "spin_orbit_shift_from": {"band gap": "r²SCAN+SOC", "formation energy": "r²SCAN+SOC"}, "in_general": "The crystal is relaxed with density functional theory in a plane-wave PAW code, using r²SCAN, a meta-GGA functional, with spin. DFT starts from a learned potential's guess (PET-MAD or PET-OMat) where that lies near the starting structure, and from the starting structure too where the guess goes far. A few collinear magnetic orders are tried wherever a moment survives, and the relaxation keeps the starting symmetry unless such an order lowers it. All this is at 0 K, for perfectly ordered crystals, without zero-point energy, spin–orbit coupling, a Hubbard U or long-range dispersion forces.", "caveats": ["The ground state's runs didn't search the filling of the open d or f shell, so a state of lower energy, perhaps with a gap, may have been missed."]}, "caution": "Some of these results are doubtful; see the notes after them.", "structure": {"origin_choice": 2, "cell": {"a": 10.155}, "sites": [["Cs", "8a", 0.125, 0.125, 0.125], ["Os", "16d", 0.5, 0.5, 0.5], ["O", "48f", 0.4355, 0.125, 0.125]], "relaxed_in": "r²SCAN", "starting_structure": "a calculated one from the Materials Project", "before_relaxation": {"space_group": "Fd-3m", "origin_choice": 2, "cell": {"a": 10.191}, "sites": [["Cs", "8a", 0.125, 0.125, 0.125], ["Os", "16d", 0.5, 0.5, 0.5], ["O", "48f", 0.436, 0.125, 0.125]]}}, "values": {"volume_Å3_per_atom": 14.55, "density_g_per_cm3": 7.73, "formation_energy_eV_per_atom": -1.361, "cohesive_energy_eV_per_atom": 5.13, "band_gap_eV": 0.0, "formation_energy_with_spin_orbit_eV_per_atom": -1.37, "band_gap_with_spin_orbit_eV": 0.0, "magnetic_order": "antiferromagnetic", "net_spin_moment_μB_per_formula_unit": 0.0, "largest_atomic_spin_moment_μB": 0.65}, "notes_on_the_results": {"notes": ["Relaxed CsOs₂O₆: space group Fd-3m, 18 atoms in the primitive cell, 14.55 Å³ per atom, 7.73 g/cm³", "Neighbours: Cs has 18 O (6 at 3.15 and 12 at 3.64 Å). Os has 6 O at 1.91 Å [OsO₆ octahedron]. O has 2 Os at 1.91 Å (140° apart) and 3 Cs (1 at 3.15 and 2 at 3.64 Å). The shortest Os–Os distance is 3.59 Å.", "Formation energy: −1.361 eV per atom, from bcc Cs (space group Im-3m), hcp Os (space group P6_3/mmc) and O₂ molecules.", "Magnetism: antiferromagnetic, with no net moment. Spins are opposed in 2/3 of the Os–Os pairs at 3.59 Å. The spins form (210) layers 1.1 Å apart, two up and two down. The moments within atomic spheres, whose radii are about 0.4 of each atom's shortest bond and so grow with it, are Os ±0.65; O ±0.05 and 0.00 μB.", "This is the lowest state found from seven collinear starts. On the structure relaxed from parallel spins, rougher runs with fewer k-points give the states these energies in meV per Os, by the share of Os–Os pairs that are opposed: this order (2/3 at 3.59 Å and 1/3 at 6.22 Å), −20; 2/3 at 3.59 Å and 2/3 at 6.22 Å (0.8 μB on Os), −13.4; no moments, 0; 1/3 at 3.59 Å and 2/3 at 6.22 Å, +4.1. With each relaxed and with the full k-points, this state lies 52 meV per Os below the state without moments. The list leaves out further states, from +8.3 up.", "This order shifts atoms by up to 0.07 Å, which is averaged out in the structure above.", "Band gap (r²SCAN): none, as the valence and conduction bands overlap, by at least 0.18 eV. The density of states at the Fermi level, averaged over about 0.1 eV, is 0.26 per eV per atom.", "Band gap in r²SCAN, with spin–orbit coupling: none, as the valence and conduction bands overlap by at least 0.11 eV. Without it there is none, as they overlap by at least 0.18 eV. The two overlaps come from different k-points, so a change in them needn't all be the coupling's. The coupling raises the density of states at the Fermi level by 0.08 per eV per atom, to 0.34.", "Spin moments in μB with the coupling (and without it, on the same k-mesh), given without their signs, and started from the ground state's own along c: Os 0.58 (0.64). Orbital moments aren't counted.", "In r²SCAN the coupling lowers the formation energy by 0.009 eV per atom, to −1.370."]}, "run_times": {"this_calculation": ["r²SCAN single point, 8 runs: from 13 s (18 atoms, 4×4×4 k-mesh, light settings) to 36 s (18 atoms, 4×4×4 k-mesh, spin-polarised, light settings) on 4 vCPUs (Intel Xeon), summing to 3.2 min.", "r²SCAN single point, 3 runs (36 atoms, spin-polarised): from 7 s (32 k-points, light settings) to 43 s (245 k-points) on 16 vCPUs (AMD EPYC), summing to 59 s.", "r²SCAN relaxation, 6 runs: from 5 s (18 atoms, 6×6×6 k-mesh, 4 steps) to 33 s (36 atoms, 72 k-points, spin-polarised, 7 steps) on 16 vCPUs, summing to 92 s.", "r²SCAN single point with band energies, 3 runs (36 atoms, 245 k-points, spin-polarised): from 41 s (bands at 17 k-points) to 72 s (bands at 66 k-points) on 16 vCPUs (AMD EPYC), summing to 2.7 min.", "r²SCAN single point with density of states (36 atoms, 32 k-points, 256-point k-mesh for the density of states, spin-polarised): 33 s on 16 vCPUs (AMD EPYC).", "r²SCAN+SOC single point with density of states (36 atoms, 32 k-points, 256-point k-mesh for the density of states): 11 min on 16 vCPUs (AMD EPYC).", "r²SCAN+SOC single point with band energies (36 atoms, 32 k-points, bands at 11 k-points): 5.8 min on 16 vCPUs (AMD EPYC).", "Together these used 6.1 vCPU-hours."]}}